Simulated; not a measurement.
{"material": "amorphous SiO₂/largely crystalline HfO₂ with an oxide layer of 50% Ce and 50% Yb, at 3.6×10¹⁴ cations/cm²", "family": "thinner and thicker dipole layers between amorphous silica and largely crystalline hafnia", "design": {"dopant": "Ce", "codopant": "Yb", "share": 50, "cations": 4}, "added_cations_1e14_per_cm2": {"Ce": 1.81, "Yb": 1.81}, "method": "Learned potentials made this structure. NEP89 quenched the two films, and PET-MAD relaxed them, and then, with every mass set to 25 u, melted the middle of the stack at 5000 K, held it at 3200 K for 4.5 ps, cooled it to 1400 K in 9 ps and then to 100 K, and relaxed it. r²SCAN in VASP at 420 eV (PAW, Γ point, dipole correction) then relaxed it for up to 12 steps, towards 0.12 eV/Å. Atoms tagged 0 stayed where the potentials put them, and those tagged 2 moved as one body. A threshold shift is the vacuum step of a blank, which is the same stack with a layer of HfO₂, less this stack's. The learned potential is poor for open 4f shells, so it melted Lu in place of Yb, and only the DFT relaxation tells the two apart. There Yb is trivalent, with its 4f electrons held in the core, so their levels are left out of the gap. Our DFT code has no PAW file of Eu, Gd or Yb with 4f in the core, so VASP calculated these cells. The undoped ones are our DFT code's. The blank's layer has as many cations as this one. What HSE06 adds to the blank is taken from a blank with eight. No cell was tested for whether bonds still join the silica to the hafnia.", "check_against_measurements": "At this dose the method failed its check. With La, Al and Y, mean shifts from the blank were 0.165 V off, where predicting no shift gives 0.166, though the three came out in the measured order. From the stack with no layer, which wasn't the check's zero, they were 0.05 V off. The measured values were interpolated or scaled from other doses, and the other elements and quantities are unchecked at this one. No measured shift was compared for Ce. No measured shift was compared for Yb.", "limits": "There is no silicon channel, gate metal or fixed charge, and the layer was put at the interface by hand. The potentials have no explicit long-range electrostatics. PET-MAD's energies favour large dipoles more than r²SCAN's do, so it probably exaggerates differences between layers. The slab's free faces can set its gap. The melt's height is fixed by an assumed volume for each oxide, which the added thickness mostly repeats.", "note": "This is one small glass. Its step scatters from glass to glass by 0.6 to 1.2 V, depending on the layer, so only the mean of many is a prediction. A state's shares are of its weight inside VASP's PAW spheres, and another division would give other shares.", "zero_of_the_shifts": "The blank only adds HfO₂ to HfO₂, which should shift nothing, yet its vacuum step lies 0.21 ± 0.05 V from that of the stack with no layer, for an unknown cause. So the zero of these shifts is unsure by about that much, and those from the blank were mostly more negative than the measured ones.", "threshold_shift_of_all_cells_V": {"mean": -0.228, "standard_error": 0.074, "cells": 122, "mean_from_the_stack_with_no_layer": -0.015}, "r2SCAN": {"vacuum_step_hafnia_less_silica_eV": -0.617, "slab_gap_eV": 1.501, "highest_filled_state_shares": {"Si": 0.0, "O": 0.93, "Hf": 0.06, "Ce": 0.0, "Yb": 0.0}, "lowest_empty_state_shares": {"Si": 0.0, "O": 0.01, "Hf": 0.0, "Ce": 0.99, "Yb": 0.0}, "threshold_shift_V": -0.785, "largest_force_left_eV_per_angstrom": 0.194, "dopants": {"Ce": {"effective_coordination_number": 3.62, "oxygen_bond_angstrom": 2.129, "share_of_its_oxygens_on_Si": 0.29, "share_of_its_oxygens_on_Hf": 0.43}, "Yb": {"effective_coordination_number": 4.24, "oxygen_bond_angstrom": 2.156, "share_of_its_oxygens_on_Si": 0.78, "share_of_its_oxygens_on_Hf": 0.33}}, "Si_O_Si_bridges": 41, "oxygens_on_one_Si": 14, "O_O_bonds": 0}, "structure_from_the_learned_potentials": {"cell_angstrom": [10.5, 10.5, 28.0], "elements": "Si O O Si Si Si Si O O Si Si O Si O O O O O O Si O O Si O O O O Si O Si O Si O O O O O O Si O O O Si O Si O Si Si O Si O Si Si O O Si O O O O O O O Si O Si O O O O O O O O O Hf Hf Hf O O O Hf O Hf O Hf O Hf Hf Hf O O O Hf O O Hf Hf O O Hf Hf O O O Hf O O Hf O O Hf O O O O O Hf Hf O O Hf O O Hf O O Hf Hf O O O O O O O O O O O Hf O O O Ce Ce O O O O O O Yb Yb O", "tags": "00011000001101010111011001100101111101110100111110001101111001001010101012121222221222212211211211212121112211121121212211221222211121121121112211111111111", "positions_angstrom": [[0.76, 0.581, 5.927], [4.452, 4.374, 8.093], [8.65, 3.185, 6.816], [2.428, 3.652, 11.825], [10.275, 4.865, 10.423], [4.683, 7.5, 6.627], [5.706, 1.906, 6.02], [0.191, 9.733, 6.634], [2.17, 0.05, 5.275], [8.631, 1.666, 6.227], [6.279, 7.14, 10.677], [4.737, 6.862, 10.311], [9.533, 9.768, 7.777], [1.799, 6.461, 17.628], [4.379, 6.017, 6.014], [0.955, 3.927, 11.088], [1.183, 1.844, 6.853], [6.596, 6.561, 17.624], [7.712, 4.3, 13.524], [8.112, 0.558, 12.532], [5.341, 3.475, 5.755], [5.736, 10.146, 9.295], [8.123, 5.587, 12.67], [3.704, 10.429, 7.53], [3.813, 7.754, 7.983], [3.632, 10.271, 14.25], [0.304, 6.369, 10.15], [9.352, 4.511, 7.42], [2.787, 3.875, 6.116], [0.919, 3.324, 16.201], [4.206, 8.718, 5.636], [4.98, 6.971, 15.42], [10.22, 10.033, 9.201], [7.607, 8.527, 18.857], [8.437, 1.67, 13.641], [6.226, 8.667, 11.369], [7.197, 1.58, 5.477], [8.814, 6.668, 13.721], [3.231, 4.332, 9.168], [9.12, 5.022, 11.536], [8.646, 0.603, 7.47], [3.58, 3.998, 10.691], [1.56, 3.396, 7.064], [2.054, 3.38, 8.609], [3.406, 7.169, 9.422], [2.648, 4.403, 13.186], [1.065, 7.437, 11.104], [3.058, 0.842, 11.073], [2.36, 8.053, 10.269], [7.62, 7.162, 7.775], [9.89, 1.242, 5.234], [4.726, 0.668, 8.56], [5.834, 10.177, 10.89], [1.904, 3.712, 17.392], [8.622, 8.436, 7.772], [0.067, 10.121, 10.768], [7.177, 6.98, 9.345], [3.78, 1.34, 9.691], [6.846, 6.269, 11.899], [9.582, 4.357, 9.016], [0.354, 4.46, 6.785], [1.61, 0.155, 10.893], [4.675, 0.869, 5.3], [4.265, 4.461, 6.469], [7.443, 9.842, 13.434], [3.661, 10.243, 5.905], [2.622, 5.813, 9.112], [8.454, 5.859, 7.191], [1.494, 6.847, 12.499], [5.608, 1.663, 7.637], [9.41, 0.431, 11.556], [6.298, 7.531, 6.888], [4.402, 5.015, 18.933], [6.473, 1.483, 22.764], [2.265, 8.511, 19.049], [5.035, 1.482, 21.238], [8.405, 3.144, 14.962], [10.291, 4.977, 21.234], [6.148, 10.231, 20.951], [8.918, 4.976, 22.702], [3.622, 6.737, 20.758], [10.285, 1.481, 21.235], [1.426, 2.121, 15.275], [5.033, 8.483, 21.243], [3.62, 10.235, 20.755], [7.621, 10.23, 22.336], [8.88, 3.222, 20.75], [3.431, 6.834, 18.626], [7.623, 6.729, 22.336], [7.624, 3.226, 22.334], [5.26, 5.412, 15.44], [0.585, 4.656, 15.208], [3.662, 8.487, 22.716], [8.859, 10.237, 18.576], [7.455, 4.455, 18.633], [8.873, 6.732, 20.751], [3.307, 10.213, 18.616], [6.09, 8.575, 17.522], [1.221, 8.482, 22.763], [9.888, 4.997, 19.093], [2.371, 6.732, 22.34], [9.069, 3.145, 18.662], [6.156, 3.23, 20.942], [4.829, 10.248, 17.179], [4.281, 7.425, 16.82], [6.032, 1.35, 17.46], [0.907, 3.229, 20.943], [6.479, 4.978, 22.763], [3.388, 3.068, 18.609], [0.675, 7.547, 15.344], [2.153, 9.679, 16.875], [2.372, 3.229, 22.337], [2.345, 1.391, 18.668], [9.989, 9.884, 16.869], [0.9, 6.731, 20.95], [4.823, 8.468, 19.122], [0.898, 10.232, 20.949], [8.348, 6.475, 18.724], [2.368, 10.233, 22.34], [8.914, 8.481, 22.706], [4.073, 7.35, 14.121], [0.834, 8.21, 17.541], [3.664, 1.482, 22.712], [3.629, 3.228, 20.754], [6.245, 4.596, 16.997], [6.148, 6.732, 20.952], [1.227, 4.979, 22.763], [10.285, 8.482, 21.236], [5.04, 4.979, 21.239], [9.344, 7.166, 17.093], [6.934, 2.658, 16.088], [10.126, 8.593, 19.143], [8.87, 10.232, 20.749], [4.84, 3.054, 17.202], [4.857, 1.447, 19.142], [6.474, 8.481, 22.766], [10.057, 1.422, 19.142], [10.281, 10.019, 14.092], [1.221, 1.485, 22.764], [7.636, 1.561, 18.605], [9.724, 6.124, 15.434], [8.156, 4.95, 16.031], [3.667, 4.98, 22.708], [8.914, 1.476, 22.709], [1.75, 0.039, 14.987], [8.821, 9.245, 15.151], [0.028, 8.641, 11.374], [4.336, 10.353, 11.61], [6.847, 0.784, 11.464], [7.376, 10.169, 16.88], [2.73, 2.048, 12.075], [9.841, 2.947, 16.639], [2.233, 6.137, 14.196], [5.206, 9.162, 13.619], [6.192, 8.111, 15.324]]}, "structure_after_r2SCAN": {"cell_angstrom": [10.5, 10.5, 28.0], "elements": "Si O O Si Si Si Si O O Si Si O Si O O O O O O Si O O Si O O O O Si O Si O Si O O O O O O Si O O O Si O Si O Si Si O Si O Si Si O O Si O O O O O O O Si O Si O O O O O O O O O Hf Hf Hf O O O Hf O Hf O Hf O Hf Hf Hf O O O Hf O O Hf Hf O O Hf Hf O O O Hf O O Hf O O Hf O O O O O Hf Hf O O Hf O O Hf O O Hf Hf O O O O O O O O O O O Hf O O O Ce Ce O O O O O O Yb Yb O", "tags": "00011000001101010111011001100101111101110100111110001101111001001010101012121222221222212211211211212121112211121121212211221222211121121121112211111111111", "positions_angstrom": [[0.76, 0.581, 5.927], [4.452, 4.374, 8.093], [8.65, 3.185, 6.816], [2.387, 3.613, 11.83], [10.26, 4.814, 10.443], [4.683, 7.5, 6.627], [5.706, 1.906, 6.02], [0.191, 9.733, 6.634], [2.17, 0.05, 5.275], [8.631, 1.666, 6.227], [6.254, 7.028, 10.668], [4.727, 6.735, 10.255], [9.533, 9.768, 7.777], [1.897, 6.18, 17.424], [4.379, 6.017, 6.014], [0.911, 3.839, 11.091], [1.183, 1.844, 6.853], [6.599, 6.225, 17.663], [7.734, 4.095, 13.514], [8.093, 0.373, 12.568], [5.341, 3.475, 5.755], [5.725, 10.141, 9.312], [8.071, 5.42, 12.675], [3.704, 10.429, 7.53], [3.813, 7.754, 7.983], [3.946, 10.1, 14.313], [0.338, 6.311, 10.253], [9.352, 4.511, 7.42], [2.787, 3.875, 6.116], [0.895, 3.099, 16.217], [4.206, 8.718, 5.636], [5.055, 6.64, 15.407], [10.196, 9.998, 9.21], [7.626, 8.187, 18.853], [8.4, 1.426, 13.735], [6.131, 8.556, 11.356], [7.197, 1.58, 5.477], [8.752, 6.484, 13.738], [3.222, 4.335, 9.169], [9.062, 4.938, 11.507], [8.646, 0.603, 7.47], [3.532, 4.024, 10.706], [1.56, 3.396, 7.064], [2.054, 3.38, 8.609], [3.395, 7.135, 9.403], [2.538, 4.352, 13.206], [1.112, 7.405, 11.165], [3.029, 0.819, 11.04], [2.381, 8.019, 10.282], [7.62, 7.162, 7.775], [9.89, 1.242, 5.234], [4.726, 0.668, 8.56], [5.743, 10.089, 10.915], [1.843, 3.427, 17.466], [8.622, 8.436, 7.772], [0.052, 10.075, 10.771], [7.179, 6.947, 9.345], [3.77, 1.352, 9.676], [6.799, 6.149, 11.905], [9.582, 4.357, 9.016], [0.354, 4.46, 6.785], [1.572, 0.158, 10.858], [4.675, 0.869, 5.3], [4.265, 4.461, 6.469], [7.578, 9.55, 13.41], [3.661, 10.243, 5.905], [2.589, 5.804, 9.045], [8.454, 5.859, 7.191], [1.604, 6.891, 12.57], [5.608, 1.663, 7.637], [9.366, 0.345, 11.56], [6.298, 7.531, 6.888], [4.454, 4.663, 18.82], [6.46, 1.114, 22.721], [2.282, 8.147, 18.988], [5.021, 1.113, 21.195], [8.349, 2.934, 15.007], [10.277, 4.608, 21.191], [6.134, 9.862, 20.908], [8.904, 4.607, 22.659], [3.608, 6.368, 20.716], [10.272, 1.112, 21.192], [1.52, 1.958, 15.278], [5.019, 8.114, 21.201], [3.606, 9.866, 20.713], [7.607, 9.861, 22.293], [8.866, 2.853, 20.708], [3.458, 6.501, 18.569], [7.61, 6.361, 22.294], [7.61, 2.858, 22.291], [5.31, 5.075, 15.444], [0.527, 4.44, 15.264], [3.648, 8.118, 22.673], [8.87, 9.882, 18.571], [7.45, 4.093, 18.616], [8.86, 6.363, 20.709], [3.36, 9.833, 18.578], [6.154, 8.232, 17.505], [1.208, 8.113, 22.72], [9.881, 4.634, 19.058], [2.357, 6.363, 22.298], [9.046, 2.787, 18.647], [6.143, 2.861, 20.9], [4.894, 9.892, 17.171], [4.351, 7.101, 16.802], [6.046, 1.016, 17.444], [0.893, 2.86, 20.9], [6.465, 4.609, 22.721], [3.357, 2.693, 18.584], [0.535, 7.335, 15.306], [2.239, 9.288, 16.798], [2.359, 2.86, 22.294], [2.377, 0.998, 18.487], [10.067, 9.578, 16.91], [0.886, 6.362, 20.907], [4.835, 8.106, 19.085], [0.884, 9.864, 20.907], [8.353, 6.117, 18.706], [2.355, 9.864, 22.297], [8.9, 8.113, 22.664], [4.136, 7.097, 14.138], [0.856, 7.893, 17.5], [3.65, 1.113, 22.67], [3.615, 2.859, 20.712], [6.129, 4.267, 17.104], [6.135, 6.364, 20.91], [1.213, 4.61, 22.72], [10.271, 8.113, 21.193], [5.026, 4.61, 21.196], [9.361, 6.852, 17.12], [6.907, 2.393, 16.134], [10.151, 8.244, 19.118], [8.856, 9.863, 20.706], [4.775, 2.664, 17.184], [4.853, 1.078, 19.116], [6.46, 8.112, 22.723], [10.05, 1.073, 19.109], [10.525, 9.959, 14.157], [1.207, 1.116, 22.722], [7.637, 1.203, 18.582], [9.626, 5.852, 15.441], [8.12, 4.692, 16.073], [3.653, 4.612, 22.665], [8.9, 1.108, 22.666], [2.033, -0.087, 15.014], [9.036, 9.065, 15.118], [0.053, 8.602, 11.391], [4.235, 10.27, 11.557], [6.766, 0.623, 11.6], [7.45, 9.818, 16.844], [2.733, 2.018, 12.059], [9.823, 2.639, 16.605], [2.185, 6.057, 14.3], [5.377, 8.841, 13.634], [6.288, 7.757, 15.321]]}, "run_times": ["melt and quench of 2 cells with the learned potential PET-MAD, 64 runs (155 atoms): 1,972 to 4,486 s each on 4 vCPUs (AMD EPYC, Intel Xeon).", "r²SCAN relaxation in VASP, 128 runs (155 atoms): 1,279 to 12,850 s each on 16 vCPUs (AMD EPYC, Intel Xeon).", "HSE06 single point in VASP, 4 runs (155 atoms): 1,274 to 2,523 s each on 16 vCPUs (AMD EPYC, Intel Xeon)."]}